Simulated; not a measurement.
{"formula": "Pb3Po2At2", "space_group": "C2/m", "property": "electric field gradients and quadrupole couplings", "method": {"name": "r²SCAN+rVV10", "program": "dft", "known_error": "In our tests on 74 crystals, 83 quadrupole couplings of various elements lay typically 10% from the measured ones, and within 25% four times in five, though small ones can be far off."}, "notes": ["The gradients are for atoms at rest. Vzz is the tensor's principal value of largest size. A site's number counts its element's sites in the structure's order.", "Spin–orbit coupling is left out, which can move the gradients at and beside Pb, Po and At. In our tests it moved some heavy elements' by next to nothing, and Bi's in Bi₂Se₃ by over half.", "The remaining notes are on the crystal's structure and ground state.", "Nearly all the compounds of At and Po from which the hull is built are copies of like elements' compounds, so a missing competing phase is likelier than usual.", "Spin–orbit coupling, left out unless a result names it, is strong in At. In our r²SCAN tests it raised four astatides' formation energies by 0.2 eV per At atom, lowered KAtF₄'s by as much, and narrowed the astatides' gaps by up to 0.9 eV.", "Without spin–orbit coupling, the gap in r²SCAN+rVV10 of a compound of Pb, Bi or Po can be far wider than the real one, as it is in PbTe and Bi₂Te₃.", "With spin–orbit coupling a gap in r²SCAN+rVV10 is usually too narrow, so it needn't be nearer the real one than the gap without."], "structure": {"cell": {"a": 15.355, "b": 4.652, "c": 8.005, "beta": 98.96}, "sites": [["Pb", "2a", 0, 0, 0], ["Pb", "4i", 0.2613, 0, 0.7824], ["Po", "4i", 0.378, 0, 0.1437], ["At", "4i", 0.1159, 0, 0.3831]], "relaxed_in": "r²SCAN+rVV10", "starting_structure": "a guess, made by putting other elements into another crystal's structure, with its cell estimated from like compounds, by learned potentials and a fit to DFT's volumes"}, "values": {"sites": {"Pb1": {"Vzz_1e21_V_per_m2": 17.8, "asymmetry": 0.03}, "Pb2": {"Vzz_1e21_V_per_m2": -15.9, "asymmetry": 0.12}, "Po": {"Vzz_1e21_V_per_m2": -9.33, "asymmetry": 0.22}, "At": {"Vzz_1e21_V_per_m2": 27.0, "asymmetry": 0.26, "Vzz_axis": "at 17° to its shortest bond (to Pb)"}}}, "ground_state": {"method": "r²SCAN+rVV10", "program": "dft", "energy_above_hull_meV_per_atom": 23, "magnetic_order": "none"}, "notes_on_the_results": {"notes": ["By Löwdin's projections, At's p orbital along the axis of Vzz holds 1.66 electrons, and the two across it 1.76 each on average. These counts move charge from anions to cations, so they compare only between sites with like neighbours, and to about 0.03 electron. In our tests an imbalance of under 0.2 electron followed the gradient poorly.", "We haven't compared a gradient at Pb1, Pb2, Po and At with measurement, so the known error doesn't cover it."]}, "run_times": {"this_property": ["r²SCAN+rVV10 single point with electric field gradients (7 atoms, 128 k-points): 51 s on 4 vCPUs (Intel Xeon).", "r²SCAN+rVV10 single point (7 atoms, 128 k-points): 94 s on 4 vCPUs (Intel Xeon).", "Together these used 9.7 vCPU-minutes."]}}